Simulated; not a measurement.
{"formula": "Na3Y3PaS8", "space_group": "R-3m", "property": "magnetic ordering temperature, exchange couplings and magnons", "method": {"name": "r²SCAN fit to collinear orders' energies, with a classical Monte Carlo", "program": "The DFT code and UppASD 6.0.2", "known_error": "Our tests had too few crystals with such spins to give its error."}, "notes": ["These values belong to the calculated collinear order, which may well not be the real one, and another order would have others.", "The couplings are from the energies of collinear orders, with the relaxed crystal held. 6 runs were made, in cells of up to 30 atoms. The k-meshes have 24 to 32 points.", "The Curie–Weiss temperature is much rougher than an ordering temperature, and can have the wrong sign where couplings compete.", "With the same couplings, quantum spins S would have mean-field and Curie–Weiss temperatures (S + 1)/S times as large as these classical ones.", "The remaining notes are on the crystal's structure and ground state.", "Few compounds of Pa have been made, so a missing competing phase is likelier than usual.", "A partly filled 5f shell has several states in r²SCAN, and a calculation can end in one that is up to 0.1 eV per atom above the lowest, with another gap and another ranking of the magnetic orders.", "r²SCAN puts the filled 5f levels of protactinium too high and the empty ones too low, so the real gap may be much wider than r²SCAN's.", "With spin–orbit coupling a gap in r²SCAN is usually too narrow, so it needn't be nearer the real one than the gap without.", "r²SCAN can choose the wrong magnetic order, or give one to a crystal that really has none."], "caution": "Some of these results are doubtful; see the notes after them.", "structure": {"cell": {"a": 8.002, "c": 19.911}, "sites": [["Na", "9d", 0.5, 0, 0.5], ["Y", "9e", 0.5, 0, 0], ["Pa", "3a", 0, 0, 0], ["S", "6c", 0, 0, 0.2576], ["S", "18h", 0.1656, 0.8344, 0.0747]], "relaxed_in": "r²SCAN", "starting_structure": "a calculated one from the Alexandria database"}, "values": {"curie_temperature_K": null}, "ground_state": {"method": "r²SCAN", "program": "dft", "energy_above_hull_meV_per_atom": 20, "magnetic_order": "ferromagnetic", "kind_of_order_is_decided_in_this_method": false}, "notes_on_the_results": {"notes": ["Because of the f moments of Pa, none of the figures below is given as a value.", "They are fitted to E = −Σ J e·e over pairs of unit vectors, so a positive J favours parallel spins. There are 2 couplings, out to 8.1 Å, which take in those of longer bonds. The fit misses the energies by 0.00 meV per spin, where those energies span 0.26 meV per spin. The spins are Pa 1.0 μB, by the orders' net moments. Spin–orbit coupling is left out, and the functional describes the f moments of Pa badly, so what follows may be far from the truth. One of the orders lies 0.25 meV per spin below the calculated order.", "The chief couplings in meV, each with the first atom's number of such neighbours: Pa–Pa −0.06 (6 at 8.00 Å), 0.00 (6 at 8.09 Å).", "All of one atom's couplings add up to: Pa −0.36 meV.", "Cooled in UppASD, the model ends in a spiral or canted state, 0.28 meV per spin below this order. In that state the Pa–Pa pairs at 8.00 Å that are parallel in this order have a mean cosine of −0.50, and the Pa–Pa pairs at 8.09 Å that are parallel in this order have a mean cosine of 0.00.", "In a classical Monte Carlo (UppASD) the cooled state orders at 0.23 K, against 0.73 K in mean field. That state isn't the collinear order that was calculated. In one direction its order has next to no stiffness, since its layers or chains are hardly coupled or since couplings cancel, and a lone layer or chain of such spins never quite orders. So the Monte Carlo's figure is only an estimate: the temperature at which the order spreads across the finite sample that was simulated, or across one of its layers. Whether and where the real crystal orders would depend on its anisotropy and on quantum fluctuations, which are left out. The Curie–Weiss temperature is −1.4 K for these classical spins.", "The remaining notes are on the crystal's structure and ground state.", "The ground state's moments on protactinium are the spins alone, without the orbital moments that spin–orbit coupling brings. The real moments on protactinium, and their order, may be quite different, or they may vanish.", "The magnetic order is undecided, since the lowest states are too close to rank with confidence. The spins lie 8.0 Å or more apart and hardly couple, so they would be paramagnetic at all but the lowest temperatures.", "The gap depends on the order: in r²SCAN and on the same k-points, another state, with opposed spins and no net moment, has a gap that is 0.07 eV wider."]}, "run_times": {"this_property": ["r²SCAN single point, 6 runs (30 atoms, spin-polarised): from 13 s (32 k-points) to 41 s (24 k-points) on 16 vCPUs, summing to 2.3 min.", "UppASD, classical Heisenberg Monte Carlo temperature scan with the model's ground state (1 spin and 6 couplings per cell, supercells of some thousands of spins): 65 s on 16 vCPUs (AMD EPYC).", "Together these used 54 vCPU-minutes."]}}